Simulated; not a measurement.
{"formula": "BaSnS3", "space_group": "Pnma", "property": "point defect", "of": {"defect": "Sn on S's site", "site": ["S", "4c", 0.4719, 0.25, 0.1011]}, "method": {"name": "DD-RSH-CAM supercell at one k-point, with the atoms held where r²SCAN+rVV10 left them after a search in PBEsol, and corrected for its size", "program": "VASP 6.6.1, with our DFT code for the band gap and the permittivities, and pydefect 0.10.1 for the correction"}, "notes": ["Charges from +4 to −2 were calculated, in a supercell of 80 atoms whose images lie 11.6 Å apart. There, at one mean-value k-point, away from Γ, VASP relaxed 26 defect structures with PBEsol, and then, with r²SCAN+rVV10, the best at each charge that the defect held. A relaxation stops, often at its first step in the second functional, once it is predicted to gain under 4 meV more in the first or 8 meV in the second, and that gain is counted. One that runs out of steps may have up to 50 meV left. The size correction (after Kumagai and Oba) uses a static permittivity of 12 to 20 by axis. Of three sites it is on the one that is lowest at a charge of −2, by 0.60 and 1.30 eV in PBEsol. Its other charges were started only there, and on another site its levels may differ.", "The remaining notes are on the crystal's structure and ground state.", "The gap in r²SCAN+rVV10 is typically 20 to 30% too narrow, by our tests."], "caution": "Some of these results are doubtful; see the notes after them.", "structure": {"cell": {"a": 8.533, "b": 3.933, "c": 14.56}, "sites": [["Ba", "4c", 0.0775, 0.25, 0.174], ["Sn", "4c", 0.3322, 0.25, 0.9427], ["S", "4c", 0.21, 0.25, 0.7903], ["S", "4c", 0.3387, 0.25, 0.5025], ["S", "4c", 0.4719, 0.25, 0.1011]], "relaxed_in": "r²SCAN+rVV10", "starting_structure": "a calculated one from the Materials Project"}, "values": {"host_band_gap_eV": 2.02, "stable_charges": [4, 2, 0, -1, -2], "further_charges_may_be_stable": true, "transition_levels": [{"charges": "+4/+2", "above_valence_band_eV": 0.85, "below_conduction_band_eV": 1.18}, {"charges": "+2/0", "above_valence_band_eV": 1.33, "below_conduction_band_eV": 0.7}, {"charges": "0/-1", "above_valence_band_eV": 1.83, "below_conduction_band_eV": 0.2}, {"charges": "-1/-2", "above_valence_band_eV": 1.83, "below_conduction_band_eV": 0.2}]}, "ground_state": {"method": "r²SCAN+rVV10", "program": "our DFT code", "energy_above_hull_meV_per_atom": 0, "magnetic_order": "none"}, "notes_on_the_results": {"notes": ["VASP then ran DD-RSH-CAM on eight of the defect's structures and on the perfect cell, with the atoms held. Those are the states that were stable in r²SCAN or might become so, and the hybrid hasn't tested any other charge. The valence-band top is the perfect cell's highest level, moved by r²SCAN's step from its k-point to the true top, and the gap of 2.0 eV is DD-RSH-CAM's by our DFT code. These values leave out spin–orbit coupling, which hardly changes the ground state's gap. DD-RSH-CAM's share of exact exchange falls from 100% at short range to 15% at long range, which is the inverse of the crystal's electronic permittivity, and is half way between at 0.4 Å.", "As the Fermi level rises through the gap, the defect's charge goes from +4 to +2, then 0, then −1, then −2. (+4/+2) lies 0.85 eV above the valence-band top and 1.18 eV below the conduction-band bottom. It takes more than one electron at once (negative U), and there the charge +3 lies 0.13 eV higher. (+2/0) lies 1.33 eV above the valence-band top and 0.70 eV below the conduction-band bottom. It takes more than one electron at once, but there the charge +1 lies 0.00 eV higher, so near that a negative U isn't shown. (0/−1) lies 1.83 eV above the valence-band top and 0.20 eV below the conduction-band bottom. (−1/−2) lies 1.83 eV above the valence-band top and 0.20 eV below the conduction-band bottom.", "Counting from the valence-band top, the study from r²SCAN+rVV10's energies, in HSE06's gap of 1.7 eV, has (+4/+2) at 0.65 eV; (+2/+1) at 0.94 eV; (+1/0) unsettled at 1.21 eV; (0/−1) at 1.48 eV; (−1/−2) at 1.63 eV. That puts (+4/+2) 1.04 eV, (+2/+1) 0.75 eV, (0/−1) 0.20 eV and (−1/−2) 0.06 eV below HSE06's conduction-band bottom. That study's energy at a charge of +1 isn't plain r²SCAN's, whose self-interaction tends to spread a carrier. The trapped electron's energy is taken from its orbital, as calculated in the same structure without that carrier. Not all of that study's levels are settled.", "At a charge of −2, it has 1 S at 2.62 Å, 2 Sn at 2.77 Å and 1 Ba at 3.37 Å, where S had 3 Sn at 2.60 to 2.66 Å and 2 Ba at 3.40 to 3.53 Å (of which 1 Ba is now 3.74 Å away and 1 Sn is now 3.36 Å away), and lies 0.8 Å off the site. At a charge of −1, with one unpaired electron and 49% of the atoms' spin on one Sn and one S, it has 1 S at 2.59 Å, 2 Sn at 2.76 Å and 1 Ba at 3.39 Å, where S had 3 Sn at 2.60 to 2.66 Å and 2 Ba at 3.40 to 3.53 Å (of which 1 Ba is now 3.73 Å away and 1 Sn is now 3.48 Å away), and lies 0.8 Å off the site. At a charge of 0, it has 2 S at 2.51 to 2.67 Å, 2 Sn at 2.67 to 2.76 Å and 1 Ba at 3.72 Å, where S had 3 Sn at 2.60 to 2.66 Å and 2 Ba at 3.40 to 3.53 Å (of which 1 Ba is now 4.49 Å away and 1 Sn is now 3.50 Å away), and lies 1.4 Å off the site, and one Sn atom has moved 0.9 Å off its site. At a charge of +2, it has 2 S at 2.47 to 2.75 Å, 2 Sn at 2.72 to 2.83 Å and 1 Ba at 3.55 Å, where S had 3 Sn at 2.60 to 2.66 Å and 2 Ba at 3.40 to 3.53 Å (of which 1 Ba is now 4.23 Å away and 1 Sn is now 4.06 Å away), and lies 1.3 Å off the site. At a charge of +4, it has 3 S at 2.49 to 2.61 Å and 1 Ba at 3.53 Å, where S had 3 Sn at 2.60 to 2.66 Å and 2 Ba at 3.40 to 3.53 Å (of which 1 Ba is now 3.61 Å away and 3 Sn are now 3.06 to 4.43 Å away), and lies 1.5 Å off the site.", "With self-interaction taken out, the study in r²SCAN traps an electron 0.75 eV from the conduction-band bottom, at a charge of +1. Methods can differ by half an eV or more on such a carrier, even on one structure.", "That near the conduction-band bottom, and at so high a charge, (−1/−2) may not lie in the gap at all, given the error of the correction for the cell's size.", "No charge more positive than +4 was calculated, though it may reach one, so a level may be missing. Only the nearest neighbours are listed, so longer bonds may be left out.", "The charge −1 is stable by only 0.01 eV, which is within this method's error, so it may not be stable at all."], "on_the_method": {"known_error": "This sort of defect wasn't checked systematically, but donors' levels deeper than 0.1 eV were 0.4 eV from measured ones on average, and anion vacancies' 0.2 eV."}}, "run_times": {"this_property": ["Our DFT code, r²SCAN DFPT permittivity and Born charges with their ground state (20 atoms, 48 k-points, further k-points of its own for the field's response): 30 s on 16 vCPUs (AMD EPYC).", "Our DFT code, RPA@r²SCAN dielectric matrix at one q-point with its ground state (20 atoms, 2 k-points, 2,038 empty bands, 150 eV screening cutoff): 1.7 min on 16 vCPUs (AMD EPYC).", "Our DFT code, DD-RSH-CAM single point (20 atoms, 32 k-points): 1.9 min on 32 vCPUs (Intel Xeon).", "Our DFT code, DD-RSH-CAM's screened stand-in single point with band energies (20 atoms, 32 k-points, bands at 4 k-points): 3.8 min on 32 vCPUs (Intel Xeon).", "Our DFT code, r²SCAN single point, 2 runs (20 atoms): 16 s (20 k-points) and 21 s (84 k-points) on 4 vCPUs (AMD EPYC).", "Our DFT code, r²SCAN single point with band energies, 2 runs (20 atoms, 20 k-points): 7 s (bands at 25 k-points) and 12 s (bands at 46 k-points) on 16 vCPUs (AMD EPYC).", "Our DFT code, r²SCAN single point with band energies (20 atoms, 20 k-points, bands at 7 k-points): 9 s on 4 vCPUs (AMD EPYC).", "Our DFT code, HSE06 single point with band energies (20 atoms, 32 k-points, bands at 4 k-points): 2.7 min on 32 vCPUs (AMD EPYC).", "Our DFT code, r²SCAN single point with band energies (20 atoms, 42 k-points, bands at 4 k-points): 19 s on 4 vCPUs (AMD EPYC).", "Our DFT code, r²SCAN DFPT Γ-point phonons, permittivity and Born charges with their ground state (20 atoms, 48 k-points, further k-points of its own for the field's response): 87 s on 16 vCPUs (AMD EPYC).", "pydefect, finite-size charge corrections, 38 runs: 2 to 10 s each on 4 vCPUs, summing to 1.8 min.", "Its runs, timed or not, include those on the perfect crystal, and the semilocal search for the defect's structures."]}}